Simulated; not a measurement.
{"film": "amorphous In–Ga–Zn oxide (In:Ga:Zn = 1:3:6)", "defect": "an oxygen vacancy", "method": "Plane-wave PAW DFT in VASP 6.6.1, with the potentials In_d, Ga_d_GW, Zn, O and H, at 450 eV, in a periodic amorphous cell of about 72 metal atoms, made self-consistent at the one k-point (¼, ¼, ¼). Each run begins with a rough one in PBEsol, which in a charged cell gives a BRMIX warning, as it starts from neutral atoms. Every run is a single point at a structure that r²SCAN relaxed in our DFT code, in a cell that a learned potential had quenched. A defect's structure is a minimum from a search about one site. It needn't be the lowest there, nor its charge the stable one. The cell has one defect for about 100 O, and a uniform background cancels any charge. Its O are matched to the perfect film's by the least movement, which also names any vacant site, and a distance from the defect is from the nearest of that site and its H. r²SCAN and LAK are meta-GGAs, and HSE06 is a screened hybrid. A shift is a core electron's binding energy, as XPS sees it, less its element's mean in the perfect cell. An initial-state shift has no hole, and is that of the depth of r²SCAN's 1s level, for the metals too. A shift with the hole comes from the cost in total energy of taking an electron from one atom's O 1s, In 3d, Ga 2p or Zn 2p shell and out of the cell, while the valence electrons relax, without spin, and the atoms and the other core electrons are held. That cost less the 1s level's depth is set against its mean over eight O, or two atoms of that metal, drawn at random from the perfect cell, and the difference is added to the initial-state shift. A defect's cell is aligned with the perfect one on the levels of the half of the atoms that lie furthest from the defect. The atoms described are any hydroxyl's O, the nearest metal to any H on metal and, where electrons are trapped, the nearby metal or pair of metals whose spheres gain most s electrons in r²SCAN. Beside an H, those must also match the metals that hold the electrons in our DFT code. If that leaves no O or no metal, the most changed one is added, which is that within 4 Å whose 1s level the defect moves most, up or down. In, Ga and Zn count as bonded to O within 2.65, 2.35 and 2.5 Å, and to H within 2.45, 2.2 and 2.25, and H to O within 1.3.", "film's_making": "The film is modelled by 8 cubic, periodic and stoichiometric cells of 154 atoms, with no surface and no hydrogen of their own. A learned potential cooled each from a melt, at 10 K/ps from 1,900 to 700 K, at no pressure. r²SCAN relaxed the cells to zero pressure, though a cube keeps a shear stress of about 1 GPa, and aged them: it put a vacancy (neutral, and +2) or a proton at each O, or a hydride beside each metal atom, relaxed, undid that and relaxed again, and kept any form that was over 0.04 eV lower with no O–O or metal–metal bond. A wider search can still find lower ones. A sputtered or ALD film isn't made so, and its structure may differ.", "known_errors": "An initial-state shift can have the wrong sign beside a defect: in our first 450 or so defects, r²SCAN's hole added 0.4 to 1.0 eV at a hydroxyl, and took 0.3 to 1.0 eV from a metal with trapped electrons, 0.2 ± 0.1 from a hydride's metal and 0.1 ± 0.2 from an O beside a vacancy. Beside a charged defect that was alone, with no free carriers, the shifts would be roughly 0.2 eV higher for each positive charge and lower for each negative one, which can be 100% of them, and that isn't added. The few drawn atoms leave the zero of the shifts with a hole unsure by about 0.04 eV, or 8% of a shift of 0.5 eV. In five defects' cells, a cutoff of 600 eV or four k-points moved r²SCAN's shifts by at most 0.01 eV, or 2% of their mean size. Between gases, such shifts were within about 5% of those of PySCF with all electrons, though each metal had only two or three gases. No larger cell was tried, and no second code has repeated a film.", "lab_check": "Against hydroxyls' measured O 1s shifts in eight crystalline hydroxides and oxyhydroxides, r²SCAN's were 14% (0.16 eV) off on average, mostly too small, which passes our bar of 25%. LAK's and HSE06's were 12% off. In amorphous InGaZnO₄, ZnGa₂O₄ and ZnAl₂O₄, seven separations of O 1s from a metal's line, less the same in that metal's own oxide, were 92% (0.23 eV) off in r²SCAN, which misses that bar, though the sources themselves scatter by 0.1 to 0.3 eV. The shifts of metal–metal bonds in GaSe and InSe had the right sign and were 33% too small, but are too few for a test. No shift at a vacancy or a hydride was checked.", "series": "XPS shifts: oxygen vacancies in amorphous In–Ga–Zn oxide (In:Ga:Zn = 1:3:6)", "cell": {"name": "cell 7, site 91", "atoms_with_no_defect": "In7 Ga21 Zn42 O84", "side_Å": 12.59, "film's_density_g/cm³": 5.44}, "charge": "+2", "metals_about_the_vacant_site_in_the_perfect_film": "Zn4", "atoms_within_4_Å_of_the_defect_or_described_below,_by_their_numbers_in_this_cell,_xyz_in_Å": "the vacant site: 0.00 0.00 0.00; Zn 63: 0.93 1.04 -1.59; Zn 67: 1.48 0.86 1.99; O 148: 1.98 -0.87 1.68; O 145: 2.26 -0.72 -1.38; Zn 48: 0.90 -1.99 -1.69; Zn 41: -2.83 0.35 0.26; O 100: -0.20 2.70 -1.17; O 80: -0.27 0.67 -3.00; O 77: -2.85 -0.80 -1.34; O 111: -0.81 -2.07 -2.42; O 109: -2.63 -0.54 1.93; O 83: -2.57 2.24 0.18; O 99: 0.16 1.07 3.32; Ga 11: -1.77 -0.46 -2.98; Zn 69: 3.23 -1.31 0.32; O 129: 2.46 2.17 -1.87; O 79: 2.52 2.39 1.60; Zn 43: -1.30 3.68 0.09", "atoms": [{"line": "O 1s of atom 145", "is": "the most changed O within 4 Å", "neighbours_(and_how_many_O_each_metal_has)": "Zn at 1.88 Å (3 O), Ga at 1.94 Å (4 O), Zn at 2.04 Å (4 O), Zn at 2.22 Å (4 O)", "from_the_defect_Å": 2.75, "in_the_perfect_film": "Ga at 1.83 Å (4 O), Zn at 1.93 Å (4 O), Zn at 1.93 Å (4 O)", "moved_from_there_Å": 0.29, "initial-state_shift_in_r²SCAN_eV": 1.09, "of_which_the_change_from_the_perfect_film_eV": 1.19, "shift_with_the_hole_eV": {"r²SCAN": 0.91, "LAK": 0.9, "HSE06": 0.98}}, {"line": "Zn 2p of atom 67", "is": "the most changed metal within 4 Å", "neighbours": "O at 1.83, 1.88 and 1.89 Å; nearest metal Zn at 2.99 Å", "from_the_defect_Å": 2.62, "in_the_perfect_film": "O at 1.89, 1.96, 1.98 and 2.07 Å; nearest metal Zn at 3.06 Å", "moved_from_there_Å": 0.65, "initial-state_shift_in_r²SCAN_eV": 0.89, "of_which_the_change_from_the_perfect_film_eV": 1.18, "shift_with_the_hole_eV": {"r²SCAN": 0.74, "LAK": 0.7, "HSE06": 0.81}}], "other_atoms_within_4_Å": {"columns": "the atom (and its neighbours), its distance from the defect in Å, its initial-state shift in r²SCAN, and the change in that from the perfect film, in eV", "rows": ["Zn 63 (4 O) 2.11 0.78 0.95", "O 148 (InZn2) 2.74 0.05 0.71", "Zn 48 (3 O, was 4 O) 2.76 0.97 0.92", "Zn 41 (4 O) 2.86 0.28 0.49", "O 100 (InZn3) 2.95 -0.21 0.28", "O 80 (GaZn3) 3.09 -0.09 0.35", "O 77 (Ga2Zn2) 3.25 0.57 0.21", "O 111 (GaZn3) 3.29 -0.19 0.31", "O 109 (InGaZn) 3.30 0.30 0.26", "O 83 (GaZn2) 3.41 -0.36 0.10", "O 99 (InZn3) 3.49 0.50 0.27", "Ga 11 (5 O) 3.49 -0.06 0.14", "Zn 69 (4 O) 3.50 0.10 0.53", "O 129 (InGaZn2) 3.78 0.44 0.14", "O 79 (GaZn3) 3.82 0.83 0.45", "Zn 43 (4 O) 3.90 -0.19 0.11"]}, "initial-state_shifts_in_r²SCAN_of_the_cell's_83_O": {"mean_change_from_the_perfect_film_of_the_11_within_4_Å_eV": 0.39, "greatest_eV": {"here": 1.09, "at_the_same_sites_in_the_perfect_film": 0.74}, "number_over_+0.8_eV": {"here": 2, "at_the_same_sites_in_the_perfect_film": 0}}, "rough_addition_to_the_shifts_beside_the_defect_if_it_were_alone,_with_no_background_or_free_carriers,_as_a_point_charge_in_the_film's_calculated_static_permittivity_eV": 0.45, "mean_seconds_for_one_hole_on_16_vCPUs,_with_the_last_two_starting_from_r²SCAN's_orbitals": {"the start in PBEsol": 272, "r²SCAN": 392, "LAK": 520, "HSE06": 2902}, "run_times": ["r²SCAN ground state, with core levels and field gradients, in VASP, 2 runs (153 to 154 atoms): 460 to 504 s each on 16 vCPUs (AMD EPYC, Intel Xeon).", "single points with a core hole in r²SCAN, then LAK, then HSE06, in VASP, 2 runs (153 atoms): 3,961 to 4,214 s each on 16 vCPUs (AMD EPYC, Intel Xeon).", "LAK ground state, with core levels and field gradients, in VASP (153 atoms): 612 s on 16 vCPUs (Intel Xeon).", "HSE06 ground state, with core levels and field gradients, in VASP (153 atoms): 2,580 s on 16 vCPUs (AMD EPYC)."]}